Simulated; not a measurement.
{"material": "amorphous SiO₂/largely crystalline HfO₂ with an oxide layer of 50% Sc and 50% Tc", "family": "dipole layers between amorphous silica and largely crystalline hafnia", "design": {"dopant": "Sc", "codopant": "Tc", "share": 50}, "added_cations_1e14_per_cm2": {"Sc": 3.63, "Tc": 3.63}, "method": "Learned potentials made this structure. NEP89 quenched the two films, and PET-MAD relaxed them, and then, with every mass set to 25 u, melted the middle of the stack at 5000 K, held it at 3200 K for 4.5 ps, cooled it to 1400 K in 9 ps and then to 100 K, and relaxed it. r²SCAN at 500 eV (PAW, Γ point, dipole correction) then relaxed it for up to 12 steps, towards 0.12 eV/Å. Atoms tagged 0 stayed where the potentials put them, and those tagged 2 moved as one body. The undoped stacks' and crystalline oxides' values were calculated beforehand in the DFT code, with the same PAW files. A threshold shift is the vacuum step of a blank, which is the same stack with a layer of HfO₂, less this stack's. In trials with Tc alone, no chain of bonds joined the silica to the hafnia in 8 of 11 cells. The shift of such a cell is that of two separate faces with the oxide between them, and not of a bonded gate stack.", "check_against_measurements": "This method missed its check: for six elements, differences between mean shifts were 0.32 V off, where 0.25 was allowed and predicting no change gives 0.44. That supports a large change's direction, and not its size. The other quantities are unchecked. Measured with Sc alone, in other stacks: −0.05 V for a whole film of its oxide, with fixed charge taken out (Adachi et al., ECS Transactions 11(4), 157, 2007). No measured shift was compared for Tc.", "limits": "There is no silicon channel, gate metal or fixed charge, and the layer was put at the interface by hand. The potentials have no explicit long-range electrostatics. PET-MAD's energies favour large dipoles more than r²SCAN's do, so it probably exaggerates differences between layers. The slab's free faces can set its gap. The melt's height is fixed by an assumed volume for each oxide, which the added thickness mostly repeats.", "note": "This is one small glass. Its step scatters from glass to glass by 0.6 to 1.2 V, depending on the layer, so only the mean of many is a prediction. A state's shares are as the DFT code divides it among the atoms, and another division would give other shares.", "zero_of_the_shifts": "The blank only adds HfO₂ to HfO₂, which should shift nothing, yet its vacuum step lies 0.26 ± 0.05 V from that of the stack with no layer, for an unknown cause. So the zero of these shifts is unsure by about that much, and those from the blank were mostly more negative than the measured ones. This layer's mean shift is negative from the blank and positive from the stack with no layer, so the calculation doesn't show which way it moves a threshold.", "threshold_shift_of_all_cells_V": {"mean": -0.241, "standard_error": 0.084, "cells": 105, "mean_from_the_stack_with_no_layer": 0.039}, "r2SCAN": {"vacuum_step_hafnia_less_silica_eV": -2.369, "slab_gap_eV": 1.495, "highest_filled_state_shares": {"O": 0.95, "Si": 0.0, "Hf": 0.03, "Tc": 0.0, "Sc": 0.01}, "lowest_empty_state_shares": {"O": 0.48, "Si": 0.0, "Hf": 0.02, "Tc": 0.49, "Sc": 0.01}, "threshold_shift_V": 1.267, "largest_force_left_eV_per_angstrom": 0.114, "dopants": {"Sc": {"effective_coordination_number": 5.5, "oxygen_bond_angstrom": 2.102, "share_of_its_oxygens_on_Si": 0.05, "share_of_its_oxygens_on_Hf": 0.8}, "Tc": {"effective_coordination_number": 4.07, "oxygen_bond_angstrom": 1.738, "share_of_its_oxygens_on_Si": 0.06, "share_of_its_oxygens_on_Hf": 0.44}}, "Si_O_Si_bridges": 47, "oxygens_on_one_Si": 2, "O_O_bonds": 0}, "structure_from_the_learned_potentials": {"cell_angstrom": [10.5, 10.5, 30.0], "elements": "O Si O Si O O Si Si O Si O Si O O O O Si O O O O Si Si O O O Si O O O O O Si O O O O Si O O O O Si O O Si Si Si O O O Si O O Si O O O O O O Si Si O O O O O Si Si Si Si O O O O O Hf O Hf O Hf O O O O Hf O O O Hf O O O Hf Hf O O O O O Hf O O O Hf O O O O O Hf Hf Hf Hf Hf Hf O O Hf O O O O Hf Hf O Hf O O Hf O Hf O O O O Hf Hf Hf O O O O O Tc Sc O O Tc O O Tc O O O Sc O Sc O O O O O O O Sc Tc O O O O", "tags": "1100011110000011101010000110011010101000100101000000110010011111111111001212111211112212122112111112212212221221121221222122121222221111221212111111111111111111111111111111", "positions_angstrom": [[0.357, 9.267, 19.944], [6.954, 2.216, 10.93], [5.775, 4.204, 5.267], [0.482, 7.724, 5.911], [7.397, 4.171, 7.277], [2.863, 3.838, 9.704], [5.565, 10.36, 10.512], [4.341, 7.995, 11.507], [6.947, 3.467, 11.921], [7.151, 4.893, 5.83], [1.87, 5.605, 8.146], [2.647, 4.184, 8.156], [4.549, 8.046, 6.168], [10.038, 4.964, 7.142], [6.999, 2.608, 9.364], [6.998, 5.293, 10.151], [6.355, 6.613, 9.524], [0.224, 9.252, 5.366], [7.6, 7.657, 9.413], [6.677, 8.81, 7.281], [5.629, 1.328, 11.168], [1.114, 0.074, 5.819], [10.056, 5.0, 5.511], [2.691, 8.866, 8.072], [0.391, 0.531, 7.187], [1.222, 4.862, 11.594], [2.61, 4.024, 11.299], [0.072, 7.45, 7.486], [1.223, 1.496, 5.038], [10.202, 5.806, 9.659], [0.315, 1.092, 11.891], [8.544, 4.627, 5.006], [2.98, 9.524, 9.535], [0.797, 4.043, 5.03], [2.49, 2.485, 11.77], [3.434, 2.932, 5.322], [6.941, 10.133, 9.684], [5.918, 7.465, 6.8], [4.088, 4.281, 7.421], [10.306, 6.548, 5.028], [4.105, 7.192, 12.872], [8.363, 1.619, 7.372], [0.286, 5.98, 8.167], [9.899, 3.317, 10.628], [2.669, 10.062, 5.872], [7.334, 5.019, 11.724], [9.507, 0.617, 7.994], [7.537, 9.067, 8.627], [5.611, 6.534, 8.092], [2.092, 7.518, 5.859], [8.942, 9.605, 8.099], [4.738, 3.371, 6.225], [8.259, 1.377, 11.401], [9.954, 1.092, 9.44], [7.131, 2.637, 7.762], [1.788, 3.089, 7.284], [8.938, 5.328, 11.934], [5.706, 2.26, 6.995], [6.842, 6.506, 5.863], [5.237, 9.34, 11.725], [4.449, 10.186, 9.36], [9.737, 1.729, 10.881], [4.703, 5.675, 13.082], [5.185, 7.081, 10.498], [3.872, 4.726, 12.016], [2.983, 8.376, 10.693], [9.203, 10.334, 17.164], [2.105, 0.229, 10.213], [1.911, 0.987, 11.652], [10.203, 4.861, 10.99], [1.808, 2.898, 5.646], [3.081, 8.616, 6.506], [9.217, 5.426, 21.339], [2.054, 9.084, 24.99], [3.933, 3.984, 19.106], [5.554, 9.082, 24.985], [4.162, 1.404, 18.672], [0.442, 0.826, 20.537], [2.078, 0.086, 21.421], [3.805, 2.685, 24.552], [2.097, 7.736, 21.201], [4.087, 7.455, 20.947], [4.913, 7.35, 17.389], [7.622, 6.93, 17.75], [3.807, 4.154, 23.161], [7.306, 4.153, 23.17], [7.422, 0.582, 17.226], [2.063, 6.641, 24.934], [8.49, 7.897, 20.923], [0.304, 4.157, 23.173], [7.304, 2.68, 24.556], [7.2, 4.119, 19.913], [6.103, 7.702, 19.917], [9.054, 6.64, 24.941], [1.977, 7.966, 18.97], [0.387, 4.482, 20.342], [2.038, 4.878, 21.395], [10.154, 7.646, 16.099], [8.87, 0.24, 21.245], [2.058, 3.833, 24.981], [7.308, 1.428, 22.97], [0.619, 0.024, 16.9], [3.812, 6.682, 22.975], [0.296, 1.431, 22.975], [6.94, 9.698, 18.76], [5.557, 5.272, 23.458], [0.302, 9.403, 23.176], [7.307, 6.681, 22.979], [7.366, 1.597, 19.129], [3.803, 9.402, 23.169], [9.052, 3.832, 24.989], [7.715, 2.446, 20.863], [0.014, 7.637, 21.115], [3.806, 7.934, 24.562], [5.719, 2.994, 18.632], [0.304, 7.936, 24.569], [9.054, 5.273, 23.465], [7.657, 0.887, 14.932], [5.555, 1.389, 24.922], [7.304, 7.933, 24.566], [3.803, 1.428, 22.97], [9.749, 2.702, 20.672], [7.306, 9.4, 23.171], [5.556, 6.638, 24.935], [2.441, 2.593, 18.172], [0.303, 2.685, 24.56], [5.352, 5.58, 21.384], [5.555, 0.016, 23.452], [0.306, 6.683, 22.984], [9.052, 9.084, 24.994], [2.053, 0.02, 23.458], [5.552, 3.83, 24.982], [7.346, 9.464, 20.691], [7.049, 3.654, 14.737], [2.63, 0.227, 12.904], [1.771, 9.109, 17.424], [2.052, 1.393, 24.926], [9.052, 0.02, 23.459], [3.882, 0.624, 20.483], [2.057, 5.273, 23.459], [0.869, 1.146, 18.62], [9.05, 1.39, 24.933], [2.406, 2.284, 20.419], [1.04, 3.945, 18.624], [4.56, 5.141, 14.566], [8.296, 2.499, 15.023], [3.858, 5.419, 17.65], [3.691, 2.088, 14.53], [3.257, 3.735, 16.686], [6.397, 8.054, 17.857], [1.575, 6.606, 14.417], [2.176, 1.375, 16.443], [0.806, 6.416, 15.9], [3.646, 9.177, 19.767], [5.372, 2.416, 20.801], [3.802, 9.936, 15.289], [5.001, 3.538, 15.624], [0.446, 6.51, 19.578], [7.274, 6.038, 20.747], [5.672, 4.557, 17.323], [2.043, 6.505, 17.247], [0.026, 4.919, 15.915], [3.479, 6.566, 19.351], [6.005, 2.016, 16.838], [6.579, 9.201, 16.525], [6.31, 5.801, 12.689], [3.743, 3.728, 21.04], [2.774, 0.62, 14.753], [8.808, 2.494, 16.678], [1.032, 0.045, 14.865], [9.577, 2.727, 13.964], [5.603, 10.233, 21.366]]}, "structure_after_r2SCAN": {"cell_angstrom": [10.5, 10.5, 30.0], "elements": "O Si O Si O O Si Si O Si O Si O O O O Si O O O O Si Si O O O Si O O O O O Si O O O O Si O O O O Si O O Si Si Si O O O Si O O Si O O O O O O Si Si O O O O O Si Si Si Si O O O O O Hf O Hf O Hf O O O O Hf O O O Hf O O O Hf Hf O O O O O Hf O O O Hf O O O O O Hf Hf Hf Hf Hf Hf O O Hf O O O O Hf Hf O Hf O O Hf O Hf O O O O Hf Hf Hf O O O O O Tc Sc O O Tc O O Tc O O O Sc O Sc O O O O O O O Sc Tc O O O O", "tags": "1100011110000011101010000110011010101000100101000000110010011111111111001212111211112212122112111112212212221221121221222122121222221111221212111111111111111111111111111111", "positions_angstrom": [[0.184, 8.969, 19.823], [6.939, 2.2, 10.923], [5.775, 4.204, 5.267], [0.482, 7.724, 5.911], [7.397, 4.171, 7.277], [2.839, 3.808, 9.698], [5.561, 10.334, 10.536], [4.329, 7.969, 11.517], [6.936, 3.457, 11.902], [7.151, 4.893, 5.83], [1.87, 5.605, 8.146], [2.647, 4.184, 8.156], [4.549, 8.046, 6.168], [10.038, 4.964, 7.142], [6.985, 2.594, 9.361], [6.99, 5.294, 10.158], [6.352, 6.613, 9.524], [0.224, 9.252, 5.366], [7.599, 7.652, 9.407], [6.677, 8.81, 7.281], [5.625, 1.305, 11.188], [1.114, 0.074, 5.819], [10.056, 5.0, 5.511], [2.691, 8.866, 8.072], [0.391, 0.531, 7.187], [1.198, 4.805, 11.6], [2.591, 3.984, 11.289], [0.072, 7.45, 7.486], [1.223, 1.496, 5.038], [10.202, 5.797, 9.662], [0.297, 1.109, 11.883], [8.544, 4.627, 5.006], [2.967, 9.509, 9.533], [0.797, 4.043, 5.03], [2.501, 2.437, 11.762], [3.434, 2.932, 5.322], [6.928, 10.113, 9.696], [5.918, 7.465, 6.8], [4.088, 4.281, 7.421], [10.306, 6.548, 5.028], [4.083, 7.142, 12.872], [8.363, 1.619, 7.372], [0.286, 5.98, 8.167], [9.845, 3.316, 10.617], [2.669, 10.062, 5.872], [7.316, 5.01, 11.727], [9.507, 0.617, 7.994], [7.537, 9.067, 8.627], [5.611, 6.534, 8.092], [2.092, 7.518, 5.859], [8.942, 9.605, 8.099], [4.738, 3.371, 6.225], [8.24, 1.362, 11.409], [9.942, 1.09, 9.442], [7.131, 2.637, 7.762], [1.788, 3.089, 7.284], [8.921, 5.326, 11.939], [5.706, 2.26, 6.995], [6.842, 6.506, 5.863], [5.228, 9.311, 11.748], [4.435, 10.175, 9.396], [9.707, 1.728, 10.875], [4.669, 5.618, 13.083], [5.182, 7.071, 10.504], [3.858, 4.689, 11.989], [2.977, 8.369, 10.701], [9.074, 10.331, 17.221], [2.056, 0.213, 10.156], [1.876, 0.964, 11.588], [10.18, 4.85, 10.988], [1.808, 2.898, 5.646], [3.081, 8.616, 6.506], [9.025, 5.144, 21.224], [1.867, 8.792, 24.876], [3.734, 3.711, 18.991], [5.367, 8.789, 24.872], [3.976, 1.128, 18.57], [0.277, 0.559, 20.384], [1.892, -0.192, 21.304], [3.618, 2.392, 24.438], [1.912, 7.459, 21.124], [3.887, 7.148, 20.851], [4.74, 7.092, 17.285], [7.433, 6.544, 17.726], [3.62, 3.862, 23.047], [7.119, 3.86, 23.056], [7.23, 0.296, 17.14], [1.876, 6.348, 24.821], [8.296, 7.632, 20.826], [0.116, 3.864, 23.06], [7.116, 2.387, 24.443], [7.023, 3.819, 19.81], [5.925, 7.4, 19.762], [8.866, 6.348, 24.828], [1.819, 7.78, 18.906], [0.208, 4.216, 20.189], [1.841, 4.604, 21.276], [10.226, 8.052, 16.101], [8.681, -0.028, 21.122], [1.87, 3.54, 24.868], [7.121, 1.135, 22.857], [0.486, -0.335, 16.73], [3.625, 6.39, 22.862], [0.109, 1.138, 22.862], [6.72, 9.396, 18.641], [5.37, 4.979, 23.344], [0.114, 9.11, 23.062], [7.12, 6.388, 22.866], [7.143, 1.274, 19.068], [3.616, 9.11, 23.056], [8.865, 3.539, 24.876], [7.553, 2.146, 20.762], [-0.179, 7.346, 21.007], [3.618, 7.641, 24.449], [5.541, 2.748, 18.54], [0.117, 7.643, 24.456], [8.867, 4.98, 23.352], [7.653, 0.709, 14.985], [5.368, 1.096, 24.808], [7.117, 7.64, 24.452], [3.616, 1.135, 22.856], [9.577, 2.421, 20.528], [7.119, 9.107, 23.058], [5.368, 6.346, 24.822], [2.26, 2.303, 18.037], [0.115, 2.392, 24.446], [5.174, 5.306, 21.264], [5.368, -0.276, 23.339], [0.119, 6.39, 22.87], [8.865, 8.791, 24.88], [1.865, -0.273, 23.345], [5.364, 3.538, 24.869], [7.168, 9.207, 20.568], [6.844, 3.439, 14.645], [2.581, 0.096, 12.786], [1.843, 9.007, 17.434], [1.865, 1.1, 24.813], [8.865, -0.273, 23.346], [3.703, 0.36, 20.383], [1.87, 4.98, 23.346], [0.75, 0.84, 18.498], [8.863, 1.097, 24.819], [2.207, 2.008, 20.313], [0.879, 3.68, 18.491], [4.461, 5.031, 14.548], [8.152, 2.389, 15.059], [3.638, 5.154, 17.533], [3.627, 1.82, 14.509], [3.066, 3.486, 16.565], [6.247, 7.725, 17.755], [1.314, 6.635, 14.277], [1.961, 1.113, 16.296], [0.568, 6.569, 15.773], [3.502, 8.889, 19.729], [5.162, 2.147, 20.708], [3.701, 9.689, 15.178], [4.842, 3.332, 15.513], [0.262, 6.239, 19.475], [7.1, 5.75, 20.617], [5.459, 4.326, 17.25], [1.8, 6.359, 17.066], [-0.523, 5.294, 15.777], [3.259, 6.3, 19.238], [5.862, 1.784, 16.758], [6.577, 8.814, 16.411], [6.282, 5.757, 12.718], [3.537, 3.445, 20.92], [2.666, 0.368, 14.636], [8.592, 2.556, 16.703], [0.965, -0.317, 14.712], [9.465, 2.687, 14.059], [5.434, 9.958, 21.26]]}, "run_times": ["melt and quench of 2 cells with the learned potential PET-MAD, 64 runs (172 atoms): 2,296 to 7,483 s each on 4 vCPUs (AMD EPYC, Intel Xeon).", "r²SCAN relaxation, 128 runs (172 atoms): 174 to 1,281 s each on 16 vCPUs (AMD EPYC, Intel Xeon).", "HSE06 single point, 4 runs (172 atoms): 741 to 2,002 s each on 16 vCPUs (AMD EPYC, Intel Xeon)."]}